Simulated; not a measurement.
{"formula": "CsKSiOSe2", "space_group": "P-1", "property": "spin–orbit splittings at the band edges", "method": {"name": "r²SCAN with spin–orbit coupling", "program": "dft", "known_error": "In our tests on 11 semiconductors with no atom heavier than tellurium, r²SCAN's split-off energies were typically 5% under the measured ones (in Carrier and Wei, arXiv:cond-mat/0403409), while its gaps are usually too narrow, and its spin splittings have had only one test against measurement (Sakano et al., arXiv:1205.3005)."}, "notes": ["The bands, and so the gap, were made self-consistent with spin–orbit coupling, with no atom moved.", "The crystal has an inversion, which with time reversal keeps every level twofold, so no band's spins are split.", "Coordinates of k are in the reciprocal axes of the conventional cell.", "The remaining notes are on the crystal's structure and ground state.", "The gap in r²SCAN+rVV10 is typically 20 to 30% too narrow, by our tests."], "caution": "The crystal's structure or ground state is in some doubt; see the notes after the results.", "structure": {"cell": {"a": 7.274, "b": 6.902, "c": 7.382, "alpha": 79.94, "beta": 77.35, "gamma": 76.98}, "sites": [["Cs", "2i", 0.1256, 0.1901, 0.1657], ["K", "2i", 0.3414, 0.6078, 0.3234], ["Si", "2i", 0.3725, 0.0125, 0.6399], ["O", "2i", 0.4062, 0.9257, 0.4301], ["Se", "2i", 0.1407, 0.2822, 0.6591], ["Se", "2i", 0.3673, 0.7673, 0.8765]], "relaxed_in": "r²SCAN+rVV10", "starting_structure": "a calculated one from the Open Quantum Materials Database"}, "values": {"r²SCAN_gap_without_the_coupling_eV": 3.21, "r²SCAN_gap_with_the_coupling_eV": 3.19, "valence_top_at": "zone-boundary point k = (0, 0.5, 0)", "conduction_bottom_at": "Γ", "valence_spin_splitting_meV": 0, "valence_spin_splitting_coefficient_α_eV_Å": 0, "conduction_spin_splitting_meV": 0, "conduction_spin_splitting_coefficient_α_eV_Å": 0}, "ground_state": {"method": "r²SCAN+rVV10", "program": "dft", "energy_above_hull_meV_per_atom": 42, "magnetic_order": "none"}, "notes_on_the_results": {"notes": ["Without the coupling, neither edge is a threefold level that lies clear of the other bands, so no split-off energy is given.", "The remaining notes are on the crystal's structure and ground state.", "The crystal's relaxation moved far from the starting structure."]}, "run_times": {"this_property": ["r²SCAN single point (12 atoms, 36 k-points): 21 s on 4 vCPUs (Intel Xeon).", "r²SCAN single point (12 atoms, 140 k-points): 18 s on 16 vCPUs (Intel Xeon).", "r²SCAN single point with band energies (12 atoms, 36 k-points, bands at 131 k-points): 25 s on 16 vCPUs (Intel Xeon).", "r²SCAN single point with band energies, 2 runs (12 atoms, 36 k-points): 25 s (bands at 15 k-points) and 29 s (bands at 29 k-points) on 4 vCPUs (Intel Xeon).", "r²SCAN+SOC single point with band energies (12 atoms, 36 k-points, with a search for the band edges over many further k-points): 32 s on 16 vCPUs (Intel Xeon).", "Together these used 25 vCPU-minutes."]}}